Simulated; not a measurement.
{"formula": "K2LiZnF6", "space_group": "Fm-3m", "property": "plasma frequency and Fermi velocity", "method": {"name": "r²SCAN", "program": "The DFT code and BoltzTraP2 26.3.1", "known_error": "In our tests on 28 metals, its plasma frequencies missed the measured ones by 13% in the median and were mostly too high, most of all in the magnets Fe and FeSn, at 1.7 and 2.6 times the measured."}, "notes": ["BoltzTraP2 interpolated the bands from 72 irreducible k-points. The sums over the Fermi surface are at 300 K, without spin–orbit coupling. The plasma frequency is Drude's, unscreened. All electrons are taken to have one mean free path λ, which isn't calculated. Correlations that make electrons heavier are left out.", "These are the figures of the magnetic order that is given, and can change much with that order.", "The remaining notes are on the crystal's structure and ground state.", "Without a U, r²SCAN can turn an insulating oxide or halide with moments into a metal.", "r²SCAN can give a metal moments that are too large, or that the real one lacks, and can choose the wrong order."], "caution": "The crystal's structure or ground state is in some doubt; see the notes after the results.", "structure": {"cell": {"a": 7.944}, "sites": [["K", "8c", 0.25, 0.25, 0.25], ["Li", "4a", 0, 0, 0], ["Zn", "4b", 0.5, 0.5, 0.5], ["F", "24e", 0.2557, 0, 0]], "relaxed_in": "r²SCAN", "starting_structure": "a calculated one from the Alexandria database"}, "values": {"plasma_frequency_eV": 1.04, "rms_fermi_velocity_1e5_m_per_s": 1.03, "resistivity_times_mean_free_path_1e-16_ohm_m2": 51.8, "spin_polarisation_of_current_percent": -100}, "ground_state": {"method": "r²SCAN", "program": "dft", "energy_above_hull_meV_per_atom": 0, "magnetic_order": "ferromagnetic"}, "notes_on_the_results": {"notes": ["The mean plasma frequency is 0.00 eV for the majority spin and 1.04 eV for the minority spin, which add in squares. In these sums the two spins have 0.00 and 0.49 states per eV and atom. With one relaxation time, the current's spin polarisation is 100%, in favour of the minority spin.", "The remaining notes are on the crystal's structure and ground state.", "The Zn ions lie on a symmetry axis and, by a rough count from the net moment, may have their d level partly filled. Uniform strains that split it led to no clearly lower state, but no run started from a Jahn–Teller distortion that alternates from ion to ion. So r²SCAN could have missed a gap that needs such a distortion, or an order of the orbitals or charges."]}, "run_times": {"this_property": ["r²SCAN single point with band energies, 3 runs (10 atoms, 1,024 k-points, spin-polarised): from 12 s (bands at 35 k-points) to 27 s (bands at 320 k-points) on 16 vCPUs (Intel Xeon), summing to 54 s.", "BoltzTraP2, band interpolation and Boltzmann transport, 2 runs (10 atoms, 2 bands): 2 s (35 irreducible k-points) and 2 s (72 irreducible k-points) on 4 vCPUs (AMD EPYC).", "Together these used 15 vCPU-minutes."]}}